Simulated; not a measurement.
{"formula": "Ba2EuBiO6", "space_group": "P-1", "property": "orbital make-up of the electronic states", "method": {"name": "r²SCAN, with Löwdin's projections of the states", "program": "our DFT code", "known_error": "In our tests on 61 crystals, our DFT code and VASP agreed within 0.05 eV on a centre and 1 point on a share nine times in ten, but another choice of orbitals often changes a share by 10 to 60% of itself, and typically moves a centre by 0.1 eV, or by 0.3 for an early metal's d and 0.7 for a metal's p."}, "notes": ["Our DFT code projects the states on free atoms' orbitals, made orthogonal by Löwdin's method, and our own script averages over energy, so counts and shares are approximate.", "A shell's centre is the mean energy of the middle 80% of its filled states, over all its element's atoms, and its marks are the means around their 10% and 90% points. Its count includes its share of the bonds, so a formally empty shell has one too.", "What a shell has below the lowest energy that is counted, as in the 2s bands of N, O and F, is left out, so its count can be short.", "Energies are from the valence-band top, and states are counted down to −12 eV, or −17 for Ba 5p and Bi 6s. A shell may have gaps between its marks, so its centre is a mean and needn't be a level. Weight in a distant band can pull a mark far out, and the centre too.", "The shares of the highest filled and the lowest empty state are means over any states that are degenerate with them. Those within 0.3 eV can differ, since a flatter band nearby can outweigh that state.", "The rest of the states lies in shells that aren't named, such as most elements' outer s, or in no orbital, as between the atoms. Most metals' empty p shells aren't projected on, so their neighbours' counts and shares take in part of that weight.", "The empty d shell of Ba is projected on for the shares, and not for the counts.", "The d shells of Ba and Eu are wide enough to take in part of the neighbours' states, so their weight in the filled states can be too high.", "These states are calculated without spin–orbit coupling, which would split Ba 5p, Bi 6p and Eu 4f.", "The remaining notes are on the crystal's structure and ground state.", "The crystal's structure is within 0.1 Å of space group R-3.", "r²SCAN puts Eu's filled 4f levels too high, which narrows the gap of a compound of divalent Eu or closes it, and its volume can be 5% too small. It also binds trivalent Eu too weakly, by about 0.6 eV for each Eu atom beyond its usual error, in our test against measurement.", "Beside the open 4f shell of trivalent Ce, Eu or Yb, the gap in r²SCAN usually opens at the 4f levels, and was 4 to 8 times too narrow in our tests on five oxides.", "r²SCAN can choose the wrong magnetic order, or give one to a crystal that really has none."], "caution": "The crystal's structure or ground state is in some doubt; see the notes after the results.", "structure": {"cell": {"a": 6.092, "b": 6.095, "c": 6.096, "alpha": 60.7, "beta": 60.76, "gamma": 60.71}, "sites": [["Ba", "2i", 0.2509, 0.2511, 0.2519], ["Eu", "1a", 0, 0, 0], ["Bi", "1h", 0.5, 0.5, 0.5], ["O", "2i", 0.207, 0.3126, 0.7337], ["O", "2i", 0.2604, 0.7925, 0.6877], ["O", "2i", 0.315, 0.7376, 0.2049]], "relaxed_in": "r²SCAN", "starting_structure": "a guess, made by putting other elements into another crystal's structure, and relaxing or resizing it with learned potentials"}, "values": {"filled_shells": {"Ba 5p": {"electrons_per_atom": 5.9, "centre_eV": -11.22, "lower_mark_eV": -11.4, "upper_mark_eV": -10.7}, "Eu 5d": {"electrons_per_atom": 1.4, "centre_eV": -2.75, "lower_mark_eV": -7.4, "upper_mark_eV": -1.7}, "Eu 4f": {"electrons_per_atom": 6.2, "centre_eV": -0.89, "lower_mark_eV": -2.0, "upper_mark_eV": -0.2}, "Bi 6s": {"electrons_per_atom": 1.0, "centre_eV": -8.74, "lower_mark_eV": -9.5, "upper_mark_eV": -8.6}, "Bi 6p": {"electrons_per_atom": 1.1, "centre_eV": -4.14, "lower_mark_eV": -4.5, "upper_mark_eV": -3.5}, "O 2p": {"electrons_per_atom": 5.1, "centre_eV": -2.03, "lower_mark_eV": -4.3, "upper_mark_eV": -1.0}}, "shares_within_0.3_eV_of_the_valence_band_top_percent": {"Eu 4f": 73, "O 2p": 23, "Ba 5d": 1, "the rest": 2}, "shares_within_0.3_eV_of_the_conduction_band_bottom_percent": {"Eu 4f": 84, "O 2p": 12, "Bi 6s": 1, "the rest": 2}, "shares_of_the_highest_filled_state_percent": {"Eu 4f": 61, "O 2p": 36, "Ba 5d": 1, "the rest": 2}, "shares_of_the_lowest_empty_state_percent": {"Eu 4f": 89, "O 2p": 7, "Bi 6s": 2, "the rest": 2}}, "ground_state": {"method": "r²SCAN", "program": "our DFT code", "energy_above_hull_meV_per_atom": 0, "magnetic_order": "antiferromagnetic"}, "notes_on_the_results": {"notes": ["The highest energy at which Ba 5p holds most of the states is −11.07 eV, and the next band begins 2.05 eV above that.", "The remaining notes are on the crystal's structure and ground state.", "The crystal's relaxation began in space group C2/m with 10 atoms in the primitive cell, and didn't keep that symmetry.", "Its Eu has a moment of about 6 μB, which marks it as trivalent, or nearly so. The real trivalent ion has no moment in its ground state, since its orbital moment, which is left out here, cancels its spin. r²SCAN also puts its one empty majority-spin 4f level at or just above the Fermi level, which closes any real gap or makes it far too narrow."]}, "run_times": {"this_property": ["Our DFT code, r²SCAN single point with density of states, 2 runs (20 atoms, 108 k-points, 726-point k-mesh for the density of states, spin-polarised): 9.7 to 9.8 min each on 16 vCPUs (Intel Xeon).", "Of these, the runs added for the analysis of the shells (methods run: r²SCAN) used 2.6 vCPU-hours.", "Of these, the runs added for the analysis of the band edges (methods run: r²SCAN) used 2.6 vCPU-hours.", "A calculation may also rest on runs that weren't added for it."]}}